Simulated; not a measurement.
{"formula": "Ac2MnO2Se2", "space_group": "P-4m2", "property": "refractive index and optical absorption", "method": {"name": "r²SCAN by independent particles, moved to HSE06's gap, without excitons, local fields, phonons or spin–orbit coupling", "program": "dft", "known_error": "We have no test on magnets, and in our tests on 54 other crystals with direct gaps over 1.2 eV, it missed the refractive index measured below the gap by 3% on average."}, "notes": ["In a magnet one shift for all transitions is crude, and those within an ion's own shell, which colour many such crystals, are missing.", "Spin–orbit coupling, which is left out, narrows the band gap by an estimated 0.10 eV, and may move the onsets by as much.", "The onsets share the error of HSE06's gap. In our tests on eight chalcogenides of divalent manganese, HSE06 missed the measured gap by 0.3 eV on average, and was about 1 eV too narrow in the one oxide.", "The remaining notes are on the crystal's structure and ground state.", "With spin–orbit coupling a gap in r²SCAN is usually too narrow, so it needn't be nearer the real one than the gap without.", "r²SCAN can choose the wrong magnetic order, or give one to a crystal that really has none."], "caution": "The crystal's structure or ground state is in some doubt; see the notes after the results.", "values": {"refractive_index_at_long_wavelengths": 2.29, "electronic_permittivity": 5.25, "refractive_index_at_589_nm": 2.4, "refractive_index_at_589_nm_by_polarisation": {"across c": 2.44, "along c": 2.33}, "birefringence_at_long_wavelengths": 0.076, "birefringence_at_589_nm": 0.109, "abbe_number": 14, "onset_of_direct_absorption_at_1_per_μm_eV": 3.22, "onset_above_band_gap_eV": 0.04, "onset_of_direct_absorption_at_10_per_μm_eV": 3.61, "direct_absorption_at_589_nm_per_μm": 0, "efficiency_of_an_ideal_solar_cell_0.5_μm_thick_by_direct_absorption_percent": 2.6}, "structure": {"cell": {"a": 4.169, "c": 9.233}, "sites": [["Mn", "1a", 0, 0, 0], ["Ac", "2g", 0, 0.5, 0.3588], ["O", "1c", 0.5, 0.5, 0.5], ["O", "1d", 0, 0, 0.5], ["Se", "2g", 0, 0.5, 0.8388]], "relaxed_in": "r²SCAN", "starting_structure": "a guess, made by putting other elements into another crystal's structure, and relaxing or resizing it with learned potentials"}, "ground_state": {"method": "r²SCAN", "program": "dft", "energy_above_hull_meV_per_atom": 0, "magnetic_order": "antiferromagnetic"}, "notes_on_the_results": {"notes": ["Every transition is moved up by 0.75 eV, which makes the least direct gap 3.17 eV, as in HSE06. That is also its band gap.", "The transition across r²SCAN's least direct gap is weak: its Kane energy 2|p|²/m is 0.97 eV, as a mean over polarisations (1.5 across c and 0.00 along c). That is summed over the 2 transitions within about 0.03 eV of the lowest. The first transition at that point whose mean Kane energy is 1 eV or more lies 0.88 eV higher.", "Some polarisation reaches 1 per μm at 3.20 eV, and at 3.66 eV all of them do, a spread of 0.46 eV. By axis, it is first reached at 3.20 eV across c and 3.66 eV along c.", "Up to 10 eV, the mean ε₂, smoothed by 0.1 eV, has peaks of 5.1 at 4.2 eV, 5.2 at 5.3 eV, 7.3 at 6.6 eV and 6.6 at 7.9 eV.", "Sunlight (AM1.5G) offers 1.1 mA/cm² above the band gap of 3.17 eV, of which a film 500 nm thick on a mirror, with no reflection at its front, absorbs 1.0. With only the radiative loss of a perfect absorber with that gap, a film's efficiency would be 2.6%.", "The remaining notes are on the crystal's structure and ground state.", "Learned potentials relaxed some other structures of this formula and put them higher, and DFT didn't calculate them, so one may still be lower.", "Without a U, the gap in r²SCAN of a compound with moments on an open d shell can be several times too narrow."]}, "run_times": {"this_property": ["HSE06 single point with band energies (14 atoms, 16 k-points, bands at 3 k-points, spin-polarised): 54 s on 32 vCPUs (Intel Xeon).", "r²SCAN single point with independent-particle optics, 2 runs (14 atoms, 147 k-points, spin-polarised): 2.1 min (1 k-point for the optics, 82 empty bands) and 30 min (118 empty bands, k·p interpolation between the k-points) on 4 vCPUs (Intel Xeon).", "Together these used 2.6 vCPU-hours."]}}